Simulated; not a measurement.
{"property": "how strain changes a hop's barrier", "host": "β-Ga2O3", "formula": "Ga2O3", "defect": "an interstitial S", "symbol": "S_i", "method": "Plane-wave PAW DFT, in a supercell of 170 sites with one k-point away from Γ, Gaussian smearing of 0.01 eV and no symmetry, at 0 K and without vibrations, dispersion or spin–orbit coupling. The starts are the lowest form and the highest saddle of the lowest path for long-range travel that a search with elastic bands had found in r²SCAN, without strain and with an older build. r²SCAN relaxed the atoms to 0.005 eV/Å without strain, and to 0.01 at each strain of the series. The saddle, to twice those forces, came from a minimum-mode search that tested its curvature and order once but not its ends, and was mostly followed by relaxations across that mode and our own Newton steps along it. HSE06 and PBEsol each moved the atoms again, without strain. Each method has its own lattice and elastic constants, and its cutoff's middle is 570 eV in r²SCAN, 510 eV in HSE06 and 510 eV in PBEsol. Each relaxed cell was searched for lower electronic states. A strained one starts from the unstrained structure and magnetic order, so another form may come lower under strain. Dipoles come from the stress less the perfect supercell's, averaged over the defect's own symmetry.", "known_error": "This kind missed its check against measurements. The main methods missed five measured migration volumes, all small, by 93% of their mean size on average. Only one was in a host with a gap, germanium, where r²SCAN has the right sign but over twice the size. No saddle's anisotropy was checked. A migration volume can depend on the supercell's size, mostly in oxides and Ge. In r²SCAN a larger supercell changed 13 of 77 migration volumes by over 10% and 0.5 Å³, with a median of 19% among those. Ten of them were among the 32 in oxides, and two among the five in Ge.", "definitions": "Strain and stress are positive in tension. The conventional cell's a lies along x and its b in the plane of x and y, and tensors are listed as xx, yy, zz, yz, xz and xy. The elastic dipole is minus the formation energy's slope in the strain, with the atoms' chemical potentials fixed. The relaxation volume is that energy's slope in the pressure, where 1 Å³ is 6.24 meV/GPa. It's the crystal's change of volume at a fixed number of sites. An atom's listed neighbours are only its nearest, and may leave out bonds that are over about a tenth longer. The barrier is the saddle's energy over the lowest form's, which needn't lie beside it, and leaves out the defect's formation. The migration dipole is the saddle's less the mean over the lowest form's orientations, and a positive migration volume means that pressure raises the barrier. Under biaxial strain the crystal is a film on the named plane with a free face, and under uniaxial stress a bar along the named direction with free sides, both by linear elasticity.", "notes": ["Another saddle on the path lay within 0.15 eV of this one, and could become the highest under strain.", "This charge needn't be the stable one at a given Fermi level.", "Without strain, one such path runs only along one line, or any equivalent one, and the search found none as low that spreads further."], "host_crystal": {"space_group": "C2/m", "a_b_c_Å": {"r²SCAN": [12.256, 3.04, 5.809], "HSE06": [12.279, 3.042, 5.808], "PBEsol": [12.279, 3.047, 5.81]}, "β_in_r²SCAN_degrees": 103.8, "volume_per_atom_Å3": {"r²SCAN": 10.51, "HSE06": 10.53, "PBEsol": 10.56}, "bulk_modulus_GPa": {"r²SCAN": 181, "HSE06": 181, "PBEsol": 168}, "elastic_constants_in_r²SCAN_GPa": {"C11": 243, "C12": 126, "C13": 138, "C15": -20, "C22": 355, "C23": 84, "C25": 13, "C33": 355, "C35": 9, "C44": 55, "C46": 19, "C55": 74, "C66": 99}, "band_gap_eV": {"r²SCAN": 3.02, "HSE06": 4.19, "PBEsol": 2.23}, "gap_under_pressure_meV_per_GPa": {"r²SCAN": 45.0, "HSE06": 46.3, "PBEsol": 45.6}}, "lowest_form": {"charge": 0, "net_spin_μB": 0, "structure_in_r²SCAN": {"point_group_within_0.1_Å": "m", "in_words": "One S has 1 O at 1.55 Å, and lies on a site of O, which in the perfect crystal has 3 neighbours at a mean 1.91 Å. One O lies between the sites, with 1 S at 1.55 Å and 2 Ga at 1.97 Å. The host's other largest moves are Ga by 0.50 Å.", "nearest_atoms_Å": ["O -0.77 0.00 -0.10", "S 0.77 0.00 0.10", "Ga -1.98 -1.49 -0.53", "Ga -1.98 1.49 -0.54", "Ga 1.47 0.00 2.25"]}, "Bader_charges_and_volumes_in_r²SCAN": "S +0.21 e and 15.7 Å³; O -1.36 e and 9.5 Å³; the perfect host's Ga +1.99 e and 7.7 Å³; the perfect host's O -1.33 e and 12.4 Å³", "elastic_dipole_eV": {"r²SCAN": [20.0, 21.4, 28.9, 0.0, -3.0, 0.0], "HSE06": [19.6, 21.2, 28.9, 0.0, -3.2, 0.0], "PBEsol": [18.5, 19.9, 26.8, 0.0, -2.8, 0.0]}, "relaxation_volume_Å3": {"r²SCAN": 20.1, "HSE06": 19.9, "PBEsol": 19.9}}, "saddle": {"charge": 0, "net_spin_μB": 0, "structure_in_r²SCAN": {"point_group_within_0.1_Å": "-1", "in_words": "One S lies between the sites, with 2 O at 1.91 Å and 2 Ga at 2.28 Å. The host's other largest moves are O by 0.41 Å and O by 0.41 Å.", "nearest_atoms_Å": ["S 0.00 0.00 0.00", "O -1.59 0.75 0.74", "O 1.59 -0.75 -0.74", "Ga -1.68 0.74 -1.35", "Ga 1.68 -0.74 1.35"]}, "Bader_charges_and_volumes_in_r²SCAN": "S -0.21 e and 15.8 Å³", "elastic_dipole_eV": {"r²SCAN": [17.8, 13.8, 28.5, -4.3, -6.1, 2.6], "HSE06": [17.1, 12.8, 28.5, -4.1, -6.0, 2.7], "PBEsol": [16.4, 12.9, 26.4, -4.0, -5.5, 2.2]}, "relaxation_volume_Å3": {"r²SCAN": 17.1, "HSE06": 16.7, "PBEsol": 17.0}}, "hop": {"largest_moves_between_its_ends": "S by (-0.6, 0.7, 0.2) Å", "barrier_eV": {"r²SCAN": 0.42, "HSE06": 0.47, "PBEsol": 0.26}, "migration_dipole_eV": {"r²SCAN": [-2.2, -7.6, -0.4, -4.3, -3.1, 2.6], "HSE06": [-2.5, -8.4, -0.4, -4.1, -2.8, 2.7], "PBEsol": [-2.1, -7.0, -0.4, -4.0, -2.7, 2.2]}, "migration_volume_Å3": {"r²SCAN": -3.0, "HSE06": -3.3, "PBEsol": -3.0}, "slopes_of_the_barrier": {"meV_per_%_of_biaxial_strain": {"(0 0 1)": {"r²SCAN": 100, "HSE06": 111, "PBEsol": 93}}, "meV_per_%_of_strain_under_uniaxial_stress": {"[1 0 0]": {"r²SCAN": 9, "HSE06": 9, "PBEsol": 10}}}, "classical_rates_with_an_assumed_prefactor_of_1e13_per_s": {"at_400_°C": {"log10_of_hops_per_s": {"r²SCAN": 9.8, "HSE06": 9.5, "PBEsol": 11.1}, "factor_at_1_GPa_of_pressure": {"r²SCAN": 1.4, "HSE06": 1.4, "PBEsol": 1.4}, "range_of_the_methods_in_decades": 1.6}, "at_1000_°C": "A method's barrier is under 3 kT, so such a rate doesn't apply."}}, "agreement_of_the_methods": "Each of the defect's volumes and slopes has 3 methods. Of the 5 that aren't close to zero, they agree on every sign, and their range is a median 9% of the largest size.", "series_in_r²SCAN": {"hydrostatic_pressure": {"volume_change_%": [-1.5, 0.0, 1.5], "pressure_GPa": [2.8, 0.0, -2.63], "lowest_form": {"change_in_formation_energy_meV": [347, 0, -334], "mean_distance_from_S_to_its_1_nearest_O_Å": [1.545, 1.548, 1.55]}, "saddle": {"change_in_formation_energy_meV": [296, 0, -284], "mean_distance_from_S_to_its_2_nearest_O_Å": [1.904, 1.908, 1.913]}, "barrier_eV": [0.371, 0.421, 0.471]}, "biaxial_strain_on_(0 0 1)": {"strain_%": [-2.0, -1.0, 0.0, 1.0, 2.0], "stress_GPa": [-6.97, -3.54, 0.0, 3.55, 7.05], "volume_change_per_unit_strain": 1.37, "lowest_form": {"change_in_formation_energy_meV": [489, 236, 0, -222, -434], "mean_distance_from_S_to_its_1_nearest_O_Å": [1.545, 1.546, 1.548, 1.549, 1.55]}, "saddle": {"change_in_formation_energy_meV": [283, 134, 0, -125, -246], "mean_distance_from_S_to_its_2_nearest_O_Å": [1.871, 1.89, 1.908, 1.927, 1.944]}, "barrier_eV": [0.215, 0.319, 0.421, 0.519, 0.609]}, "uniaxial_stress_along_[1 0 0]": {"strain_%": [-1.0, 0.0, 1.0], "stress_GPa": [-1.54, 0.0, 1.56], "volume_change_per_unit_strain": 0.38, "lowest_form": {"change_in_formation_energy_meV": [37, 0, -27], "mean_distance_from_S_to_its_1_nearest_O_Å": [1.548, 1.548, 1.547]}, "saddle": {"change_in_formation_energy_meV": [27, 0, -20], "mean_distance_from_S_to_its_2_nearest_O_Å": [1.903, 1.908, 1.914]}, "barrier_eV": [0.411, 0.421, 0.429]}}, "run_times": ["r²SCAN relaxation and search for lower states of the perfect supercell, in the DFT code (170 atoms): 139 s on 8 vCPUs (AMD EPYC).", "r²SCAN relaxation and search for lower states, in the DFT code (171 atoms): 679 s on 8 vCPUs (Intel Xeon).", "r²SCAN relaxations and searches for lower states under strain of the perfect supercell, in the DFT code, 3 runs (170 atoms): 254 to 506 s each on 8 vCPUs (AMD EPYC).", "r²SCAN relaxations and searches for lower states under strain, in the DFT code (171 atoms): 2,023 s on 8 vCPUs (Intel Xeon).", "r²SCAN saddle search and search for lower states, in the DFT code (171 atoms): 1,345 s on 8 vCPUs (Intel Xeon).", "r²SCAN saddle searches and searches for lower states under strain, in the DFT code (171 atoms): 7,738 s on 8 vCPUs (Intel Xeon).", "HSE06 relaxation and search for lower states of the perfect supercell, in the DFT code (170 atoms): 29 s on one H200.", "HSE06 relaxation and search for lower states, in the DFT code (171 atoms): 37 s on one H100.", "HSE06 saddle search and search for lower states, in the DFT code (171 atoms): 53 s on one H100.", "PBEsol relaxation and search for lower states of the perfect supercell, in the DFT code (170 atoms): 99 s on 8 vCPUs (AMD EPYC).", "PBEsol relaxation and search for lower states, in the DFT code (171 atoms): 371 s on 8 vCPUs (Intel Xeon).", "PBEsol saddle search and search for lower states, in the DFT code (171 atoms): 248 s on 8 vCPUs (Intel Xeon)."]}